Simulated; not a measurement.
{"formula": "C18H14Cl2CoN2", "space_group": "P2/c", "property": "band gap", "method": {"name": "HSE06, without phonons or spin–orbit coupling", "program": "dft", "known_error": "In our tests on 44 magnetic insulators of 3d metals, HSE06 missed the measured gap, mostly an edge of absorption, by 0.7 eV on average, and was usually too wide."}, "notes": ["Whether the gap is direct is judged in the zone of the magnetic cell, which is twice as large as the crystal's primitive cell and folds its bands.", "Excitations within a partly filled d shell can absorb light far below this gap.", "The remaining notes are on the crystal's structure and ground state.", "r²SCAN+rVV10 can choose the wrong magnetic order, or give one to a crystal that really has none."], "values": {"band_gap_eV": 3.58, "gap_type": "indirect, but nearly direct", "least_direct_gap_eV": 3.61}, "structure": {"cell": {"a": 7.439, "b": 7.004, "c": 16.288, "beta": 117.58}, "sites": [["N", "4g", 0.1415, 0.0179, 0.3629], ["H", "4g", 0.0654, 0.359, 0.4078], ["H", "4g", 0.1581, 0.4682, 0.5671], ["H", "4g", 0.165, 0.1972, 0.7823], ["H", "4g", 0.3274, 0.2541, 0.6997], ["H", "4g", 0.3419, 0.4226, 0.9086], ["H", "4g", 0.4139, 0.0805, 0.1753], ["H", "4g", 0.4268, 0.3235, 0.0723], ["Co", "2e", 0, 0.1884, 0.25], ["C", "4g", 0.1417, 0.2642, 0.4665], ["C", "4g", 0.1893, 0.0775, 0.4511], ["C", "4g", 0.1921, 0.3239, 0.5549], ["C", "4g", 0.2, 0.1554, 0.8522], ["C", "4g", 0.2897, 0.2008, 0.6312], ["C", "4g", 0.2918, 0.0464, 0.0284], ["C", "4g", 0.302, 0.2843, 0.9249], ["C", "4g", 0.3387, 0.0184, 0.6182], ["C", "4g", 0.3468, 0.2303, 0.0131], ["Cl", "4g", 0.2517, 0.3688, 0.254]], "relaxed_in": "r²SCAN+rVV10", "starting_structure": "a measured one from the Crystallography Open Database"}, "ground_state": {"method": "r²SCAN+rVV10", "program": "dft", "energy_above_hull_meV_per_atom": 187, "band_gap_eV": 1.9, "magnetic_order": "antiferromagnetic"}, "notes_on_the_results": {"notes": ["The remaining notes are on the crystal's structure and ground state.", "Its volume ends 6% smaller than in the measured structure from which it began. The calculation leaves out thermal and zero-point expansion.", "The spins lie 7.0 Å or more apart and hardly couple, so they would be paramagnetic at all but the lowest temperatures."]}, "run_times": {"this_property": ["HSE06 single point (148 atoms, 4 k-points, spin-polarised): 51 s on 32 vCPUs (AMD EPYC)."]}}